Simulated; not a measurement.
{"formula": "GaAlO3", "space_group": "C2/m", "property": "vacancy", "of": {"defect": "Ga vacancy", "charge": 0}, "method": {"name": "r²SCAN supercell, relaxed in a fixed cell", "program": "dft", "known_error": "In 25 pure metals the vacancy's energy was 0.3 eV from the measured one on average and up to 1.1 eV off, and five vacancies other than O's in compounds with a gap were 0.2 to 1.1 eV too low; no alloy or metallic compound was checked, and of magnetic compounds only two oxides, whose O vacancies were 0.3 and 0.9 eV too high."}, "notes": ["It is in a supercell of 100 atoms that repeats every 10.3 Å.", "In the compound the chemical potential of Ga is at most its element's, and wherever it is lower, the vacancy costs less by as much.", "Only the neutral defect was calculated, though in a crystal with a gap a charged one may cost less.", "The remaining notes are on the crystal's structure and ground state.", "The gap in r²SCAN is typically 20 to 30% too narrow, by our tests."], "caution": "Some of these results are doubtful; see the notes after them.", "values": {"formation_energy_with_its_atom_put_in_its_element_eV": 9.68, "the_same_with_no_atom_moved_eV": 10.31, "element_as": "α-Ga (space group Cmce)", "change_of_net_moment_muB": 3.0}, "structure": {"cell": {"a": 12.003, "b": 2.954, "c": 5.724, "beta": 104.26}, "sites": [["Ga", "4i", 0.0915, 0, 0.2969], ["Al", "4i", 0.3399, 0, 0.1816], ["O", "4i", 0.1651, 0, 0.6174], ["O", "4i", 0.1751, 0, 0.0611], ["O", "4i", 0.4988, 0, 0.2409]], "relaxed_in": "r²SCAN", "starting_structure": "an ordered model of a disordered alloy, made by putting other elements into a structure from the Materials Project or the Crystallography Open Database and relaxing it with the learned potential PET-OMat"}, "ground_state": {"method": "r²SCAN", "program": "dft", "energy_above_hull_meV_per_atom": 2, "magnetic_order": "none"}, "notes_on_the_results": {"notes": ["Relaxing moves the nearest atoms: 4 O by up to 0.12 Å outwards.", "The crystal's gap in r²SCAN is 3.99 eV, and the vacancy leaves 3.0 empty states in it, about 1.1 eV above the valence band (from 0.9 to 1.3 eV in this cell). Its filled levels lie up to about 0.3 eV above the valence band.", "Many real oxides, nitrides and halides trap a hole on one or two anions beside a cation's vacancy, and a functional without exact exchange tends to spread it. So such a vacancy's empty levels may lie much deeper in the gap, and nothing here shows that it is a shallow acceptor.", "A learned potential (PET-OMat) gave DFT its first guess. It also pushed the atoms around this vacancy to look for other minima, and found three low ones. None of those led DFT to a clearly lower form. Four further starting structures for DFT had a new bond between two of the vacancy's anions. Those gave no clearly lower form. Also relaxed: the same site from a pushed guess, 0.29 eV higher (its largest move is O's 1.23 Å, its shortest new contact is O–O at 1.33 Å and its highest filled level lies about 1.0 eV above the valence band); the same site from another pushed guess, 0.64 eV higher (its largest move is Ga's 1.65 Å and its shortest new contact is Ga–O at 2.00 Å); the same site from another pushed guess, 0.85 eV higher (its largest move is O's 1.40 Å, its shortest new contact is O–O at 1.45 Å and its highest filled level lies about 1.0 eV above the valence band); the same site from a starting structure with bonded anions, 1.70 eV higher."]}, "run_times": {"this_property": ["The learned potential PET-OMat, relaxations of a supercell with a vacancy (99 atoms, 1 defect position): 57 s on 16 vCPUs (AMD EPYC).", "r²SCAN relaxation in a fixed cell, 17 runs (9 k-points): from 35 s (100 atoms, 5 steps) to 2.8 min (99 atoms, spin-polarised, 8 steps) on 16 vCPUs, summing to 27 min.", "r²SCAN single point, 18 runs (99 atoms, spin-polarised): from 39 s to 83 s (both of those: 9 k-points) on 16 vCPUs (AMD EPYC), summing to 20 min.", "r²SCAN single point, 2 runs (10 atoms): 4 s (90 k-points) and 5 s (160 k-points) on 4 vCPUs (AMD EPYC).", "Together these used 13 vCPU-hours.", "Its runs, timed or not, include those on the perfect crystal, but not any shared ones behind its element's energy."]}}